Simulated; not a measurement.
{"material": "amorphous Al₇₆Zr₂₄ oxynitride with 40% N", "nominal_atomic_percent": {"Al": 32.34, "N": 22.98, "O": 34.47, "Zr": 10.21}, "how_its_cells_were_made": "The learned potential PET-MAD-S 1.6 cooled 6 melts of about 101 atoms (starting temperature 3700 to 4200 K) at 80 to 93 K/ps, with its pressure corrected to DFT's, to 45% of their starting temperature, and then to 300 K in a few ps. VASP, in r²SCAN+rVV10 without spin, then relaxed each glass's atoms and volume at 0 K. Springs kept the hot anions from pairing. So fast a quench leaves more disorder than a real glass has, and the composition may really crystallise or unmix.", "cell": "Number 3 of 6. One cell's values scatter about the glass's.", "atoms_in_the_cell": {"Al": 31, "N": 23, "O": 34, "Zr": 11}, "structure": {"method": "A learned potential's quench, last relaxed in r²SCAN+rVV10 by our DFT code.", "cubic_cell_side_angstrom": 10.413, "positions_angstrom": {"Al": [[3.86, 9.7, 9.64], [4.4, 9.8, 5.81], [2.13, 0.22, 7.22], [4.44, 9.72, 2.99], [4.9, 2.45, 5.86], [7.75, 1.04, 6.01], [8.35, 9.53, 3.45], [9.55, 4.75, 0.74], [1.44, 1.08, 9.76], [5.48, 0.61, 8.08], [9.42, 10.4, 8.37], [2.46, 6.66, 8.48], [0.53, 8.63, 9.44], [7.76, 2.63, 8.03], [2.84, 7.76, 0.97], [1.24, 2.8, 1.88], [6.95, 5.51, 7.49], [1.23, 3.85, 8.49], [10.12, 9.61, 5.4], [2.12, 7.8, 5.67], [9.23, 6.71, 3.89], [4.26, 4.29, 8.4], [4.23, 7.35, 3.7], [8.99, 1.95, 0.39], [9.71, 7.85, 1.28], [5.13, 6.83, 9.71], [1.29, 5.78, 3.1], [2.1, 1.4, 4.77], [8.18, 7.35, 9.4], [6.51, 4.05, 10.33], [1.86, 4.74, 0.41]], "N": [[3.49, 7.83, 9.58], [7.43, 4.26, 8.71], [2.82, 0.32, 0.41], [4.0, 3.85, 6.63], [8.37, 1.26, 9.2], [8.05, 8.65, 1.88], [4.44, 8.12, 1.96], [0.86, 10.18, 8.53], [8.48, 8.18, 4.77], [6.34, 1.81, 6.96], [3.77, 1.08, 5.45], [0.5, 4.48, 1.97], [9.09, 8.95, 9.59], [5.15, 8.73, 4.52], [2.65, 4.94, 9.1], [5.52, 5.55, 0.66], [2.92, 3.27, 1.1], [1.03, 8.52, 0.8], [0.06, 5.6, 4.78], [0.33, 1.53, 0.79], [5.54, 0.18, 9.87], [6.57, 7.87, 10.15], [8.08, 7.03, 7.6]], "O": [[7.81, 5.95, 3.1], [2.53, 7.08, 4.13], [2.57, 6.06, 1.48], [5.64, 3.17, 4.32], [9.03, 6.42, 0.34], [2.78, 4.62, 3.67], [2.93, 9.08, 6.47], [6.16, 6.22, 5.91], [1.56, 1.69, 3.15], [8.24, 3.26, 3.88], [7.97, 0.99, 1.55], [7.49, 0.5, 4.33], [5.22, 0.76, 2.38], [5.76, 3.15, 1.59], [0.72, 7.12, 8.53], [5.05, 3.1, 9.52], [1.33, 2.95, 5.32], [8.87, 2.35, 6.55], [5.8, 9.59, 6.99], [5.24, 5.92, 3.43], [2.52, 6.45, 6.71], [8.81, 10.12, 6.65], [0.46, 4.55, 7.09], [1.72, 2.2, 8.43], [3.69, 0.32, 8.16], [8.22, 3.55, 0.78], [10.06, 10.02, 3.61], [0.44, 8.12, 5.97], [5.26, 5.82, 8.28], [0.01, 7.1, 2.7], [8.25, 4.92, 6.01], [2.7, 9.81, 3.28], [0.27, 4.28, 9.88], [1.03, 0.37, 5.77]], "Zr": [[9.96, 6.4, 6.79], [6.8, 4.88, 4.5], [4.23, 4.53, 2.11], [6.91, 8.11, 6.04], [6.89, 2.01, 2.92], [9.8, 3.62, 5.23], [6.43, 7.14, 1.77], [7.4, 9.86, 0.14], [4.39, 1.71, 0.6], [2.47, 4.63, 5.66], [1.21, 10.29, 2.09]]}}, "density": {"method": "The volume that VASP's r²SCAN+rVV10 gave after the learned potential's quench.", "known_error": "It was 4% from the measured density (root mean square) in 45 oxide glasses and dense films.", "g_per_cm3": 3.98}, "thermal_conductivity": {"method": "Calculated by the harmonic theory of Allen and Feldman, in r²SCAN+rVV10 without spin, by our plane-wave PAW DFT code. That relaxed the cell's atoms again at its volume, to 0.003 eV/Å, and found its force constants by perturbation theory, at 500 eV and Γ. They were interpolated to 4×4×4 wavevectors, with the long-ranged forces of the Born charges. A mode's diffusivity sums its couplings to the others by the heat flux, and we gave that sum's delta function a Gaussian's standard deviation of 1.5 meV, which is four spacings of the lower half of the modes. The modes have Bose–Einstein statistics, and the structure is frozen at every temperature. Anharmonicity, the long free paths of sound waves, any electrons' heat and a film's interfaces are left out.", "known_error": "It usually reads low, and it failed its check on films. For about 55 bulk oxide glasses at room temperature, it gave a median 0.8 of the measured value, and 0.65 to 1.1 for eight in ten. About a quarter of those were measured as diffusivities, which we multiplied by our own heat capacities. For 19 oxide and nitride films the median was 0.8 too, but that range was 0.5 to 1.6, and it predicted the changes between one laboratory's films no better than assuming none. In–Zn and In–Ga–Zn oxides read 0.45 to 0.75, and no oxide of Hf or Zr could be checked. Other temperatures are nearly unchecked, and the cold values can be much lower still, as Si₃N₄'s was at 100 K.", "at_300_k_w_per_m_k": 1.2, "along_x_y_and_z_at_300_k_w_per_m_k": [1.11, 1.29, 1.21], "by_temperature_w_per_m_k": {"100 K": 0.485, "150 K": 0.744, "200 K": 0.943, "250 K": 1.09, "300 K": 1.2, "400 K": 1.34, "500 K": 1.42, "600 K": 1.47}}, "dielectric_response": {"method": "Perturbation theory in r²SCAN+rVV10 by our DFT code, on a shifted 2×2×2 mesh, with the ions' part from the harmonic modes at Γ. One soft mode can dominate that part in a cell.", "known_error": "These weren't themselves checked against measurements. In 356 oxide cells both constants were a median 2% above those of a method in VASP, whose static constant erred by about 25% against measured oxides. That one was 1.6 to 1.8 times too high for five of nine films with much La or Zr, and only 0.4 to 0.6 of the four highest measured constants, those of Nb₂O₅, SrTa₂O₆, LaLuO₃ and a bismuth borate.", "electronic_dielectric_constant": 4.27, "static_dielectric_constant": 14.5, "mean_born_charges_e": {"Al": 2.79, "N": -2.64, "O": -2.29, "Zr": 4.71}}, "run_times": ["r²SCAN+rVV10 relaxation, perturbation theory with a field and Allen–Feldman sums in our DFT code (99 atoms): 353 s on 16 vCPUs (AMD EPYC)."]}